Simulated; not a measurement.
{"formula": "GaP", "space_group": "F-43m", "property": "the thermal expansion, the Grüneisen parameter, and the volume and bulk modulus when warm", "method": {"name": "quasi-harmonic phonons, starting from the crystal as relaxed in r²SCAN", "program": "The DFT code; the learned potential PET-OMAD; the learned potential PET-MAD; the learned potential PET-OMat", "settings": {"functional": "PBEsol", "axes": false}, "run_in": "PBEsol", "by_quantity": ["bulk modulus: PBEsol, Reuss's bound at 300 K, on the crystal relaxed again in that", "Grüneisen parameter, linear thermal expansion: PBEsol, quasi-harmonic to first order, at 300 K, on the crystal relaxed again in that", "heat capacity: PBEsol, quasi-harmonic to first order, at constant pressure, with the electrons' part, if any, at 300 K, on the crystal relaxed again in that", "mean linear thermal expansion: PBEsol, quasi-harmonic to first order, on the crystal relaxed again in that"], "in_general": "Phonons at a few wavevectors are calculated with the crystal pulled and pushed, after relaxing it in the chosen functional. Grüneisen's relation gives the expansion, at the volume of 0 K. Further anharmonicity and magnetic disorder are left out. For 50 simple crystals at 300 K, PBEsol and r²SCAN were typically 5–10% off measurement, and one time in ten a quarter off (Adachi, 2009; Corruccini and Gniewek, 1961; others). The DFT code gives the forces and stresses. Our own scripts take the compliance and the phonons by finite differences, and sum over the modes. Learned potentials, on structures that they relaxed, usually guide the choice of wavevectors and swelling.", "caveats": ["Learned potentials only chose its wavevectors and screened its stability.", "This first-order formula was chosen here over the full quasi-harmonic one because it matched measured expansions better, and this crystal may have been among those compared."]}, "caution": "Some of these results are doubtful; see the notes after them.", "values": {"mean_linear_thermal_expansion_at_300_K_by_PBEsol_in_10⁻⁶/K": 5.1, "mean_linear_thermal_expansion_from_300_to_1000_K_by_PBEsol_in_10⁻⁶/K": 5.9, "mean_Grüneisen_parameter_at_300_K_by_PBEsol": 0.71, "thermal_pressure_coefficient_at_300_K_by_PBEsol_in_MPa/K": 1.27, "Reuss_bulk_modulus_at_300_K_by_PBEsol_in_GPa": "82.9 (and 85.1 at 0 K without vibrations)", "heat_capacity_at_constant_pressure_at_300_K_by_PBEsol_in_J/(K·mol_of_atoms)": 21.9, "volume_at_300_K_with_vibrations_by_PBEsol_in_Å³_per_atom": "20.25 (and 20.11 without them)", "mean_linear_thermal_expansion_at_300_K_in_the_full_quasi-harmonic_approximation_by_PBEsol_in_10⁻⁶/K": 5.2, "share_of_the_positive_part_of_the_expansion_at_300_K_that_modes_with_a_negative_Grüneisen_parameter_cancel_by_PBEsol_in_%": 12}, "structure": {"cell": {"a": 5.451}, "sites": [["Ga", "4a", 0, 0, 0], ["P", "4c", 0.25, 0.25, 0.25]], "relaxed_in": "r²SCAN", "starting_structure": "a measured one from the Crystallography Open Database"}, "notes_on_the_results": {"notes": ["Thermal expansion, quasi-harmonic to first order, in the DFT code with PBEsol, after relaxing the crystal again in that method, to 20.11 Å³ per atom. The phonons are frozen waves at 6 special wavevectors, in supercells of up to 12 atoms, with the crystal pulled and pushed by up to 0.8%. The wavevectors were chosen by the learned potentials PET-OMAD and PET-MAD, which give 5.0 and 6.2 × 10⁻⁶/K for the mean coefficient, on structures that the potentials relaxed and DFT didn't. In our tests such a set typically missed a denser one's mean coefficient by 1%, and one time in ten by 4%.", "At 300 K the mean linear coefficient is 5.1 × 10⁻⁶/K. The mean coefficient is 1.1 at 100 K, 3.9 at 200 K, 5.6 at 400 K, 5.8 at 500 K, 6.0 at 700 K, 6.2 at 1000 K and 6.2 at 1300 K, and averages 5.9 from 300 to 1000 K. The modes and the stiffness are kept as at 0 K, so a real crystal's coefficient usually rises further when hot.", "At 300 K the coefficient is the mean Grüneisen parameter, 0.71, times the heat capacity, 1.79 J/(K cm³), over three times the bulk modulus, 83.6 GPa by Reuss's bound, all at the volume that zero-point motion gives at 0 K. The first two multiply to the thermal pressure coefficient, by which the pressure rises at fixed volume: 1.27 MPa/K. The full quasi-harmonic approximation, which lets the crystal soften as it swells and here, as a simplification, takes each frequency as a straight line in the strain, gives 5.2 × 10⁻⁶/K, and in insulators tends to overshoot.", "The lowest third of the modes, at 101 cm⁻¹ on average and with 78% of their kinetic energy on Ga, have a Grüneisen parameter of −0.17, and add −0.5 × 10⁻⁶/K to the mean coefficient. For the middle third (268 cm⁻¹, 52% on Ga) those are 1.14 and 2.7, and for the highest (365 cm⁻¹, 80% on P) 1.33 and 2.8. In our test, a finer set of wavevectors typically moved such a parameter by under 0.1, but by up to 0.4, and a frequency by up to 6%. Modes with a negative Grüneisen parameter cancel 12% of what the rest adds.", "Zero-point motion changes the static crystal's volume by +0.47%, and warming to 300 K by a further +0.22%, which makes 20.25 Å³ per atom. That takes the bulk modulus from the static crystal's 85.1 GPa to 82.9. The heat capacity at 300 K is 21.8 J/(K·mol of atoms) at constant volume, and 21.9 at constant pressure.", "The calculated modes' frequencies follow, in cm⁻¹ at the volume of 0 K, with each one's Grüneisen parameter under an even pressure in brackets. At q = (1/6, 1/6, 1/6), which stands for 7.4% of the zone: 2 × 51 (−0.14), 110 (1.14), 2 × 354 (1.27), 383 (1.07). At L, which stands for 3.7% of the zone: 2 × 78 (−1.16), 228 (0.84), 2 × 353 (1.38), 361 (1.29). At q = (1/2, 1/6, 1/6), which stands for 22.2% of the zone: 85 (−0.38), 100 (0.20), 170 (1.06), 348 (1.35), 351 (1.38), 378 (1.15). At q = (1/2, 1/2, 1/6), which stands for 22.2% of the zone: 89 (−0.55), 114 (0.19), 199 (0.99), 340 (1.33), 350 (1.39), 379 (1.28). At q = (5/6, 1/6, 1/6), which stands for 22.2% of the zone: 99 (−0.82), 121 (−0.06), 223 (1.04), 338 (1.34), 352 (1.47), 375 (1.31). At q = (5/6, 1/2, 1/6), which stands for 22.2% of the zone: 111 (−0.11), 135 (0.15), 208 (1.08), 326 (1.31), 353 (1.47), 383 (1.33). Here q is in the reciprocal axes of the conventional cell.", "In DFT the crystal is stable at the wavevectors that were calculated, near the volume that zero-point motion gives it, and hasn't been tested elsewhere. It is stable throughout the zone in the learned potentials PET-OMAD, PET-MAD and PET-OMat, on structures that the potentials relaxed and DFT didn't. Left out are defects, melting and other changes of phase, and any anharmonicity beyond the modes' shift with strain."], "on_the_method": {"caveats": ["The wavevectors were chosen by the learned potentials PET-OMAD and PET-MAD, which give 5.0 and 6.2 × 10⁻⁶/K for the mean coefficient, on structures that the potentials relaxed and DFT didn't. In our tests such a set typically missed a denser one's mean coefficient by 1%, and one time in ten by 4%.", "For the middle third (268 cm⁻¹, 52% on Ga) those are 1.14 and 2.7, and for the highest (365 cm⁻¹, 80% on P) 1.33 and 2.8. In our test, a finer set of wavevectors typically moved such a parameter by under 0.1, but by up to 0.4, and a frequency by up to 6%."]}}, "run_times": {"this_calculation": ["PBEsol single point, 46 runs: from 1 s (2 atoms, 6×6×6 k-mesh) to 32 s (12 atoms, 112 k-points) on 4 vCPUs (Intel Xeon), summing to 12 min.", "PBEsol relaxation (2 atoms, 6×6×6 k-mesh, 4 steps): 2 s on 4 vCPUs (Intel Xeon).", "The learned potential PET-OMAD, relaxation, and quasi-harmonic phonons in supercells (2-atom unit cell): 23 s on 4 vCPUs (AMD EPYC).", "The learned potential PET-MAD, relaxation, and quasi-harmonic phonons in supercells (2-atom unit cell): 43 s on 4 vCPUs (AMD EPYC).", "The learned potential PET-OMat, relaxation, and quasi-harmonic phonons in supercells (2-atom unit cell): 23 s on 4 vCPUs (AMD EPYC).", "Together these used 54 vCPU-minutes."]}}